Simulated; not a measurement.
{"formula": "HfS2", "space_group": "P-3m1", "property": "doping limits", "method": {"name": "r²SCAN+rVV10 supercells of the charged native defects, at one k-point, corrected for their size, and set against HSE06's band edges, with the energies of some that come near setting a limit from a larger supercell of 108 atoms", "program": "VASP 6.6.1, with our DFT code for the band edges and the permittivity, and pydefect 0.10.1 for the correction", "known_error": "Where two crystals' limits differed by 0.75 eV or more, the one with the lower value had reached the higher measured carrier density in 26 of 26 p-type pairs, mostly against three oxides, and 36 of 47 n-type ones, and in wide gaps the limits can be too hopeful by 0.7 eV or more."}, "notes": ["The limits are from vacancies of Hf and S; interstitial Hf and S; the antisites S on Hf and Hf on S. Net charges are in brackets, with any spin. With its electrons paired, each is taken at its usual charges, or, if it has none, at growing charges of both signs, up to one that is too great for it, and beyond 4 only as far as its ions' full charges lead. Unpaired electrons are tried where one of those states has a level for them. A listed state needn't be the defect's stable one anywhere in the gap, and at a high charge may include carriers that the host traps beside it. The supercell has 54 atoms, and its images lie 10.9 Å apart. There, at one mean-value k-point, away from Γ, VASP relaxed 42 defect structures with PBEsol, and then, with r²SCAN+rVV10, each defect's best at each charge that it held. A relaxation stops, often at its first step in the second functional, once it is predicted to gain under 4 meV more in the first or 8 meV in the second, and that gain is counted. One that runs out of steps may have up to 50 meV left. The size correction (after Kumagai and Oba) uses a static permittivity of 5 to 36 by axis.", "A limit is the Fermi level at which the first of these native defects costs nothing, and says nothing of whether a dopant dissolves or is shallow.", "The remaining notes are on the crystal's structure and ground state.", "The gap in r²SCAN+rVV10 is typically 20 to 30% too narrow, by our tests."], "caution": "Some of these results are doubtful; see the notes after them.", "values": {"host_band_gap_eV": 1.86, "p_type_limit_above_valence_band_eV": null, "n_type_limit_below_conduction_band_eV": -0.91, "growth_for_these_limits": "the best for each doping"}, "structure": {"cell": {"a": 3.63, "c": 5.88}, "sites": [["Hf", "1a", 0, 0, 0], ["S", "2d", "1/3", "2/3", 0.2445]], "relaxed_in": "r²SCAN+rVV10", "starting_structure": "a calculated one from the Materials Project"}, "ground_state": {"method": "r²SCAN+rVV10", "program": "our DFT code", "energy_above_hull_meV_per_atom": 0, "magnetic_order": "none"}, "notes_on_the_results": {"notes": ["Aligned by the mean electrostatic potential, HSE06's valence-band top lies 0.30 eV below r²SCAN+rVV10's, and its conduction-band bottom 0.20 eV above r²SCAN+rVV10's, whose gap is 1.35 eV with the supercell's settings. These values leave out spin–orbit coupling, which hardly changes the ground state's gap. The chemical potentials are bounded by the crystal's competing phases, calculated in our DFT code with r²SCAN+rVV10 at 0 K. Any lower form of its own formula is ignored.", "With r²SCAN+rVV10, VASP also relaxed the defects that come within 0.2 eV of setting the n-type limit in a larger supercell, of 108 atoms whose images lie 13.9 Å apart, and corrected them likewise. That changed their energies by −0.81 eV for the Hf vacancy (4−). The results include those changes, while the structures and the other defects' energies are the first cell's. The first cell alone gave an n-type limit of −1.11 eV. In our tests, doubling the cell once more moved such defects' pinning levels by 0.03 eV on average, either way, and by 0.16 at most.", "p-type limit: not settled, since the whole cell rearranged around one form of Hf on S (6+), which might pin first. The structures that did settle put it at 0.67 eV or more, counted from the valence-band top into the gap. With the Fermi level at that value, interstitial Hf (4+) costs nothing. This is with chemical potentials, counted from the elements at 0 K, of −5.11 eV for Hf and −0.15 eV for S, in equilibrium with solid HfS₃ from the Materials Project.", "In that growth, with the Fermi level at the valence-band top, the formation energies, in the order in which the donors would pin it, are −2.69 eV for interstitial Hf (4+), −0.97 eV for interstitial Hf (3+, spin 1/2), 0.05 eV for Hf on S (6+), 0.71 eV for Hf on S (5+, spin 1/2), 1.91 eV for Hf on S (4+), 1.21 eV for the S vacancy (2+) and 2.69 eV for the S vacancy (+, spin 1/2). Interstitial Hf (4+) has 6 S at 2.53 Å.", "n-type limit: −0.91 eV, counted from the conduction-band bottom into the gap, and so inside the band. Only with the Fermi level there would the Hf vacancy (4−) cost nothing. This is in the growth that favours n-type doping most, with chemical potentials, counted from the elements at 0 K, of −1.69 eV for Hf and −1.87 eV for S, in equilibrium with solid Hf₅S₈ (structure by analogy). The limit depends on how stable solid Hf₅S₈ really is, for which only a predicted structure was used.", "In that growth, with the Fermi level at the conduction-band bottom, the formation energies, in the order in which the acceptors would pin it, are 3.63 eV for the Hf vacancy (4−), 3.17 eV for interstitial S (2−), 5.08 eV for the Hf vacancy (3−, spin 1/2), 4.46 eV for Hf on S (2−, spin 1), 5.80 eV for the Hf vacancy (2−, spin 1), 6.90 eV for S on Hf (2−), 3.92 eV for interstitial S (−, spin 1/2), 6.92 eV for the Hf vacancy (−, spin 3/2) and 7.15 eV for S on Hf (−, spin 1/2). Around the Hf vacancy (4−), its 6 nearest S (at first 2.54 Å away) move about 0.1 Å outwards.", "S on Hf (2+) and S on Hf (+) are left out, since each doesn't hold that charge here, and takes electrons from the valence band or from distant atoms. Hf on S (2+), the S vacancy (2−), the S vacancy (−), S on Hf (4−), S on Hf (3−) and Hf on S (−) are left out, since each doesn't hold that charge here, and gives electrons to the conduction band or to distant atoms. Whether a defect holds a charge was tested only in PBEsol or r²SCAN, so a state that is left out might be held with the Fermi level between r²SCAN's band edge and HSE06's. The n-type limit lies beyond r²SCAN's own band edge, so such a state could pin the Fermi level sooner. A hole or an electron in a wide orbital that is made of a band's own states is taken to move with that band's edge from r²SCAN to HSE06. The formation energies above include that change, which is 0.20 eV for the S vacancy (+, spin 1/2), 0.20 eV for interstitial Hf (3+, spin 1/2) and 1.00 eV for Hf on S (2−, spin 1). Far inside a band, a charge state that wasn't calculated can form first. So may one that the defect doesn't hold at the band's edge. Such a limit can therefore be too hopeful, by up to about 1 eV.", "The remaining notes are on the crystal's structure and ground state.", "Only estimates put some other structures of this formula higher, so one may still be lower. They rest on stored DFT results in our DFT code's r²SCAN, shifted by a fit to the scale of our DFT code's r²SCAN+rVV10. Only the shift depends on structures that a learned potential relaxed."]}, "run_times": {"this_property": ["Our DFT code, r²SCAN single point, 2 runs (3 atoms): 3 s (196 k-points) and 5 s (700 k-points) on 4 vCPUs (AMD EPYC).", "Our DFT code, r²SCAN single point with band energies, 3 runs (3 atoms): from 4 s (320 k-points, bands at 4 k-points) to 6 s (196 k-points, bands at 119 k-points) on 4 vCPUs (AMD EPYC), summing to 15 s.", "Our DFT code, HSE06 single point with band energies (3 atoms, 288 k-points, bands at 4 k-points): 27 s on 16 vCPUs (AMD EPYC).", "Our DFT code, r²SCAN DFPT Γ-point phonons, permittivity and Born charges with their ground state (3 atoms, 288 k-points, 288-point k-mesh for the density and further k-points of its own for the field's response): 22 s on 4 vCPUs (AMD EPYC).", "pydefect, finite-size charge corrections, 61 runs: 2 to 4 s each on 4 vCPUs, summing to 2.6 min.", "Its runs, timed or not, include those on the perfect crystal, and any on an element, but not those behind its hull of competing phases."]}}